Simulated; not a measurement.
{"formula": "Cs3ZnH5", "space_group": "I4/mcm", "property": "band gap under pressure", "method": {"name": "r²SCAN, from cells of slightly less and more volume with the shape and atoms relaxed, at 0 K", "program": "dft", "known_error": "In our tests of r²SCAN on nine mostly stiff crystals without moments, the gap's dE/d ln V was on average 1.0 eV from the measured one and its dE/dP 7 meV per GPa, though a soft crystal's error per GPa can be many times that."}, "notes": ["The remaining notes are on the crystal's structure and ground state.", "The gap in r²SCAN is typically 20 to 30% too narrow, by our tests."], "structure": {"cell": {"a": 8.246, "c": 12.206}, "sites": [["Cs", "4a", 0, 0, 0.25], ["Cs", "8h", 0.1781, 0.6781, 0], ["Zn", "4b", 0, 0.5, 0.25], ["H", "4c", 0, 0, 0], ["H", "16l", 0.1149, 0.6149, 0.3297]], "relaxed_in": "r²SCAN", "starting_structure": "a calculated one from the Materials Project"}, "values": {"gap_slope_with_pressure_meV_per_GPa": -152, "gap_slope_with_log_volume_eV": 2.06, "least_direct_gap_slope_with_log_volume_eV": 2.06, "hydrostatic_bulk_modulus_GPa": 13.5}, "ground_state": {"method": "r²SCAN", "program": "dft", "energy_above_hull_meV_per_atom": 0, "band_gap_eV": 3.12, "magnetic_order": "none"}, "notes_on_the_results": {"notes": ["With 2% less and more volume (steps of 0.02 in ln V), and the shape and atoms relaxed, the pressure changes by +0.28 and −0.26 GPa, which is a bulk modulus of 13.5 GPa. Each 1% of volume changes a by 0.39% and c by 0.23%.", "The r²SCAN gap changes by −42 meV when squeezed and by +41 meV when stretched, so dE/d ln V is 2.06 eV and dE/dP is −152.2 meV per GPa.", "The gap stays direct, so the least direct gap has nearly the same slope."]}, "run_times": {"this_property": ["r²SCAN relaxation in a fixed cell, 5 runs (18 atoms, 5×5×5 k-mesh): from 7 s (1 step) to 10 s (3 steps) on 16 vCPUs (AMD EPYC), summing to 42 s.", "r²SCAN single point with band energies, 3 runs (18 atoms, 3×3×3 k-mesh, bands at 32 k-points): 7 s each on 16 vCPUs (AMD EPYC), summing to 21 s.", "Together these used 17 vCPU-minutes."]}}